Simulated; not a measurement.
{"formula": "Pt3Al", "space_group": "I4/mcm", "property": "core-level shift in X-ray photoemission", "of": {"line": "Pt 4f", "reference": "platinum, in space group 225"}, "method": {"name": "r²SCAN without spin–orbit coupling, with a core electron lifted to the Fermi level on one atom in a supercell of 32 atoms, and the valence electrons relaxed (ΔSCF). Our own script subtracts the reference crystal's result", "program": "VASP 6.6.1", "known_error": "In our tests on 43 lines of metals it missed the measured shifts by 0.3 eV on average, and Pd's and Pt's in intermetallics were about 0.6 too high."}, "notes": ["The sites of Pt are numbered as the structure lists them, and a value without a site is the mean over its atoms.", "A positive shift is a higher binding energy than the reference's. The initial-state part is from the level's depth in the ground state, and the screening part is positive where the hole is screened less well than in the reference. Satellites, vibrations and surfaces are left out.", "The level's depth is from the crystal's own cell, and the screening part from two runs of the supercell with the same settings, with the hole and without. There the hole's atom is a species of its own, and the others may have softer PAW files.", "The reference was calculated at its measured structure."], "values": {"binding_energy_from_the_fermi_level_eV": 71.5, "binding_energy_shift_eV": 0.43, "initial_state_part_eV": -0.05, "screening_part_eV": 0.48, "binding_energy_from_the_fermi_level_by_site_eV": {"Pt1": 71.51, "Pt2": 71.49}, "binding_energy_shift_by_site_eV": {"Pt1": 0.44, "Pt2": 0.42}, "initial_state_part_by_site_eV": {"Pt1": -0.06, "Pt2": -0.04}, "screening_part_by_site_eV": {"Pt1": 0.5, "Pt2": 0.46}, "counted_from": "the Fermi level", "reference_counted_from": "the Fermi level"}, "structure": {"cell": {"a": 5.469, "c": 7.894}, "sites": [["Pt", "4a", 0, 0, 0.25], ["Pt", "8h", 0.209, 0.709, 0], ["Al", "4b", 0, 0.5, 0.25]], "relaxed_in": "r²SCAN", "starting_structure": "a calculated one from the Materials Project"}, "ground_state": {"method": "r²SCAN", "program": "our DFT code", "energy_above_hull_meV_per_atom": 0, "magnetic_order": "none"}, "run_times": {"this_property": ["VASP, r²SCAN ground state with its core levels, 2 runs: 17 s (1 atom, 24×24×24 k-mesh) and 80 s (8 atoms, 9×9×9 k-mesh) on 16 vCPUs.", "VASP, r²SCAN ΔSCF core-level binding energy from a ground state and a core-hole run, 3 runs: from 2.9 min (32 atoms, 48 k-points) to 4.8 min (27 atoms, 4×4×4 k-mesh) on 16 vCPUs, summing to 11 min.", "Together these used 3.5 vCPU-hours.", "Its runs, timed or not, include those on its reference."]}}